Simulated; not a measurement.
{"formula": "Hg(PF6)I", "space_group": "P1", "property": "orbital make-up of the electronic states", "method": {"name": "r²SCAN+rVV10, with Löwdin's projections of the states", "program": "our DFT code", "known_error": "In our tests on 61 crystals, our DFT code and VASP agreed within 0.05 eV on a centre and 1 point on a share nine times in ten, but another choice of orbitals often changes a share by 10 to 60% of itself, and typically moves a centre by 0.1 eV, or by 0.3 for an early metal's d and 0.7 for a metal's p."}, "notes": ["Our DFT code projects the states on free atoms' orbitals, made orthogonal by Löwdin's method, and our own script averages over energy, so counts and shares are approximate.", "A shell's centre is the mean energy of the middle 80% of its filled states, over all its element's atoms, and its marks are the means around their 10% and 90% points. Its count includes its share of the bonds, so a formally empty shell has one too.", "What a shell has below the lowest energy that is counted, as in the 2s bands of N, O and F, is left out, so its count can be short.", "Energies are from the valence-band top, and states are counted down to −12 eV, or −17 for Hg 5d. A shell may have gaps between its marks, so its centre is a mean and needn't be a level. Weight in a distant band can pull a mark far out, and the centre too.", "The shares of the highest filled and the lowest empty state are means over any states that are degenerate with them. Those within 0.3 eV can differ, since a flatter band nearby can outweigh that state.", "These states are calculated without spin–orbit coupling, which would split Hg 5d and I 5p.", "The remaining notes are on the crystal's structure and ground state.", "The gap of a halide in r²SCAN+rVV10 is typically 25 to 35% too narrow, by our tests."], "caution": "Some of these results are doubtful; see the notes after them.", "structure": {"cell": {"a": 4.76, "b": 5.181, "c": 6.275, "alpha": 92.76, "beta": 89.99, "gamma": 80.29}, "sites": [["Hg", "1a", 0, 0, 0], ["P", "1a", 0.982, 0.5623, 0.3641], ["I", "1a", 0.4863, 0.0781, 0.8111], ["F", "1a", 0.1112, 0.629, 0.5911], ["F", "1a", 0.1672, 0.2702, 0.3533], ["F", "1a", 0.2443, 0.6683, 0.2444], ["F", "1a", 0.7233, 0.4612, 0.4727], ["F", "1a", 0.8015, 0.859, 0.3579], ["F", "1a", 0.856, 0.5023, 0.1257]], "relaxed_in": "r²SCAN+rVV10", "starting_structure": "a calculated one from the Alexandria database"}, "values": {"filled_shells": {"Hg 5d": {"electrons_per_atom": 9.9, "centre_eV": -5.51, "lower_mark_eV": -6.2, "upper_mark_eV": -4.1}, "P 3p": {"electrons_per_atom": 0.8, "centre_eV": -7.38, "lower_mark_eV": -7.5, "upper_mark_eV": -6.5}, "I 5p": {"electrons_per_atom": 5.2, "centre_eV": -1.0, "lower_mark_eV": -4.5, "upper_mark_eV": -0.2}, "F 2p": {"electrons_per_atom": 5.6, "centre_eV": -4.28, "lower_mark_eV": -7.6, "upper_mark_eV": -2.2}}, "shares_within_0.3_eV_of_the_valence_band_top_percent": {"I 5p": 94, "F 2p": 3, "Hg 5d": 2, "the rest": 1}, "shares_within_0.3_eV_of_the_conduction_band_bottom_percent": {"I 5p": 36, "F 2p": 3, "Hg 5d": 2, "the rest": 58}, "shares_of_the_highest_filled_state_percent": {"I 5p": 95, "Hg 5d": 3, "F 2p": 2}, "shares_of_the_lowest_empty_state_percent": {"I 5p": 38, "Hg 5d": 2, "F 2p": 1, "the rest": 59}}, "ground_state": {"method": "r²SCAN+rVV10", "program": "our DFT code", "energy_above_hull_meV_per_atom": 0, "magnetic_order": "none"}, "notes_on_the_results": {"notes": ["The rest of the states lies in shells that aren't named, such as most elements' outer s, or in no orbital, as between the atoms. At the conduction-band bottom it is so large that the named shells are a poor description. Most metals' empty p shells aren't projected on, so their neighbours' counts and shares take in part of that weight.", "The remaining notes are on the crystal's structure and ground state.", "The crystal's relaxation moved far from the starting structure."]}, "run_times": {"this_property": ["Our DFT code, r²SCAN+rVV10 single point with density of states (9 atoms, 120 k-points, 1,188-point k-mesh for the density of states): 29 s on 16 vCPUs (AMD EPYC)."]}}